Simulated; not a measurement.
{"formula": "C10H11MnO3", "space_group": "P2_1/m", "property": "orbital make-up of the electronic states", "method": {"name": "r²SCAN+rVV10, with Löwdin's projections of the states", "program": "our DFT code", "known_error": "In our tests on 61 crystals, our DFT code and VASP agreed within 0.05 eV on a centre and 1 point on a share nine times in ten, but another choice of orbitals often changes a share by 10 to 60% of itself, and typically moves a centre by 0.1 eV, or by 0.3 for an early metal's d and 0.7 for a metal's p."}, "notes": ["Our DFT code projects the states on free atoms' orbitals, made orthogonal by Löwdin's method, and our own script averages over energy, so counts and shares are approximate.", "A shell's centre is the mean energy of the middle 80% of its filled states, over all its element's atoms, and its marks are the means around their 10% and 90% points. Its count includes its share of the bonds, so a formally empty shell has one too.", "What a shell has below the lowest energy that is counted, as in the 2s bands of N, O and F, is left out, so its count can be short.", "Energies are from the valence-band top, and states are counted down to −12 eV. A shell may have gaps between its marks, so its centre is a mean and needn't be a level. Weight in a distant band can pull a mark far out, and the centre too.", "The shares of the highest filled and the lowest empty state are means over any states that are degenerate with them. Those within 0.3 eV can differ, since a flatter band nearby can outweigh that state.", "The rest of the states lies in shells that aren't named, such as most elements' outer s, or in no orbital, as between the atoms. Most metals' empty p shells aren't projected on, so their neighbours' counts and shares take in part of that weight.", "The remaining notes are on the crystal's structure and ground state.", "In a crystal of molecules, the gap in r²SCAN+rVV10 was typically 35 to 45% narrower than by G₀W₀ in our tests."], "values": {"filled_shells": {"Mn 3d": {"electrons_per_atom": 5.9, "centre_eV": -1.26, "lower_mark_eV": -5.6, "upper_mark_eV": -0.1}, "H 1s": {"electrons_per_atom": 0.6, "centre_eV": -5.01, "lower_mark_eV": -8.2, "upper_mark_eV": -2.9}, "C 2p": {"electrons_per_atom": 2.7, "centre_eV": -4.76, "lower_mark_eV": -7.6, "upper_mark_eV": -1.5}, "O 2p": {"electrons_per_atom": 4.4, "centre_eV": -5.86, "lower_mark_eV": -8.6, "upper_mark_eV": -2.8}}, "shares_within_0.3_eV_of_the_valence_band_top_percent": {"Mn 3d": 60, "C 2p": 21, "O 2p": 15, "H 1s": 1, "the rest": 3}, "shares_within_0.3_eV_of_the_conduction_band_bottom_percent": {"C 2p": 51, "Mn 3d": 28, "O 2p": 7, "H 1s": 3, "the rest": 11}, "shares_of_the_highest_filled_state_percent": {"Mn 3d": 55, "C 2p": 28, "O 2p": 13, "H 1s": 1, "the rest": 4}, "shares_of_the_lowest_empty_state_percent": {"C 2p": 56, "Mn 3d": 22, "O 2p": 10, "H 1s": 3, "the rest": 9}}, "structure": {"cell": {"a": 5.743, "b": 13.034, "c": 6.319, "beta": 96.41}, "sites": [["Mn", "2e", 0.0949, 0.25, 0.0395], ["H", "2e", 0.3573, 0.25, 0.4664], ["H", "4f", 0.166, 0.5656, 0.8782], ["H", "4f", 0.2052, 0.001, 0.2414], ["H", "4f", 0.2027, 0.0268, 0.5144], ["H", "4f", 0.2834, 0.6835, 0.7818], ["H", "4f", 0.4269, 0.0787, 0.3782], ["C", "2e", 0.1835, 0.25, 0.3796], ["C", "2e", 0.8773, 0.25, 0.8162], ["C", "4f", 0.0877, 0.1526, 0.3153], ["C", "4f", 0.1293, 0.6408, 0.8093], ["C", "4f", 0.2408, 0.06, 0.3632], ["C", "4f", 0.2781, 0.1564, 0.9373], ["O", "2e", 0.7327, 0.25, 0.6742], ["O", "4f", 0.4002, 0.0979, 0.868]], "relaxed_in": "r²SCAN+rVV10", "starting_structure": "a measured one from the Crystallography Open Database"}, "ground_state": {"method": "r²SCAN+rVV10", "program": "our DFT code", "energy_above_hull_meV_per_atom": 246, "magnetic_order": "none"}, "notes_on_the_results": {"notes": ["The remaining notes are on the crystal's structure and ground state.", "Its volume ends 7% smaller than in the measured structure from which it began. The calculation leaves out thermal and zero-point expansion."]}, "run_times": {"this_property": ["Our DFT code, r²SCAN+rVV10 single point with density of states (50 atoms, 60 k-points, 450-point k-mesh for the density of states): 58 s on 16 vCPUs (AMD EPYC)."]}}